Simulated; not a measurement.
{"material": "amorphous Ta₀.₆Al₀.₄O₂.₁ on InGaAs₂", "family": "amorphous insulators on silicon, germanium and other cubic channels", "design": {"channel": "InGaAs2", "host": "Ta", "guest": "Al", "share": 0.4, "nitrogen": 0}, "what": "one periodic stack of amorphous Ta₀.₆Al₀.₄O₂.₁ and InGaAs₂(001), with two interfaces", "formula": "Al19Ga24In24Ta29As40O113", "method": "A stack is periodic, with two abrupt interfaces on InGaAs₂(001), and has no native oxide, interlayer, hydrogen or fixed charge. Both of the channel's faces end in Ga and In. The insulator has just enough extra anions to take the electrons of the faces' cut bonds. The channel is an unstrained, ordered cell of eight atoms, and not a random alloy. The insulator was melted and quenched between the faces by the learned potential PET-MAD, with every mass set to 25 u, under restraints that keep the channel whole, its back bonds free of anions, the anions apart and the film unpolarised. Then r²SCAN relaxed it for up to about eight steps at one k-point, with the channel's inner planes held, and lined up the two sides by the potentials at their atoms. The insulator's edges are medians over 6 cells of the glass alone, which PET-MAD quenched and r²SCAN relaxed. They are from PBE0 with 1/ε∞ of exact exchange, in one snapshot of PET-MAD's zero-point and 300 K vibrations. The channel's edges are HSE06's at r²SCAN's lattice, with the valence edge raised as spin–orbit coupling raises r²SCAN's. The code is our DFT code, but for the channel's lattice and spin–orbit shift and the glass's ε∞, which are VASP's.", "check_against_measurements": {"summary": "This method failed its check, against internal photoemission from one group on 12 channels and photoemission from seven groups on silicon. Between channels, a change in the insulator's conduction edge over the channel's valence edge was 0.68 eV off (root mean square), where 0.5 was allowed and predicting no change gives 0.70. A change of insulator was 0.69 eV off for electrons, against 0.64, and 0.87 for holes, against 0.92. Without silica, both were about twice as far off as predicting no change. Against internal photoemission, the conduction edges of insulators other than silica lay 0.5 eV too low on silicon, on average, and 0.5 eV too high on germanium. Barriers for holes were 0.7 eV too high on average, and Al₂O₃'s and HfO₂'s on silicon 0.9 to 2.3 eV too high. Nine of the alloy channels weren't compared, SiGe among them. The channel's gap, which the barrier for electrons subtracts, is unchecked, as are the density, the permittivity and the bonds.", "properties": {}}, "caveats": ["The potential feels no long-range field, and it sets where the ions near the interface end up, and so the interface's dipole. Melting eight pairs again in r²SCAN moved their mean barriers by up to 0.7 eV, and the standard errors leave that out.", "A stack has a gap if r²SCAN gives it over 0.3 eV at its one k-point. The others are averaged in, and the mean is unsound if they are the majority.", "By our own rule, a cell is partly crystallised if its cations' strongest Bragg peak is over half a perfect crystal's. Glassy ones have 0.15 to 0.4 of it, and some lie between.", "The hybrid's gaps of these glasses can miss those of real films by about 2 eV either way. Silica's is 9.9 eV against a measured 8.9 (Afanas'ev and Stesmans, 2000)."], "this_stack": {"electron_barrier_ev": 2.061, "hole_barrier_ev": 3.785, "r2scan_gap_at_one_k_point_ev": 1.351}, "mean_of_all_stacks": {"electron_barrier_ev": 2.43, "hole_barrier_ev": 3.416, "percent_with_a_gap": 100.0}, "partly_crystallised": false, "strongest_bragg_peak_of_the_cations": 0.241, "mean_atom_of_the_channel_faces": {"bonds_to_insulator_anions": 2.375, "bonds_to_insulator_cations": 0.25, "bonds_along_the_face": 0.0, "share_with_under_four_bonds": 0.062}, "largest_force_left_ev_angstrom": 0.148, "quench_ps": 14.1, "structure_from_learned_potential": {"lattice_angstrom": [[11.782, 0.0, 0.0], [0.0, 11.782, 0.0], [0.0, 0.0, 33.399]], "sites_fractional": [["Ga", 0.0243, 0.0239, 0.4483], ["In", 0.2366, 0.2488, 0.4392], ["Ga", 0.012, 0.4929, 0.4376], ["In", 0.2282, 0.7406, 0.431], ["Ga", 0.497, 0.9868, 0.4404], ["In", 0.8178, 0.2649, 0.4583], ["Ga", 0.4638, 0.4609, 0.4231], ["In", 0.7353, 0.7108, 0.4493], ["As", 0.1158, 0.3706, 0.3909], ["As", 0.3841, 0.1241, 0.3989], ["As", 0.1043, 0.8858, 0.3958], ["As", 0.3852, 0.6296, 0.3931], ["As", 0.6275, 0.3572, 0.4007], ["As", 0.8844, 0.1237, 0.4015], ["As", 0.6233, 0.8615, 0.4], ["As", 0.8808, 0.6177, 0.398], ["Ga", 0.9959, 0.2456, 0.3524], ["In", 0.252, 0.0025, 0.3532], ["Ga", 0.9919, 0.7483, 0.3537], ["In", 0.2491, 0.499, 0.3505], ["Ga", 0.5008, 0.2467, 0.3543], ["In", 0.7481, 0.9965, 0.3554], ["Ga", 0.5069, 0.7552, 0.3521], ["In", 0.7448, 0.495, 0.3536], ["As", 0.1151, 0.125, 0.3087], ["As", 0.385, 0.375, 0.3087], ["As", 0.1151, 0.625, 0.3087], ["As", 0.385, 0.875, 0.3087], ["As", 0.6151, 0.125, 0.3087], ["As", 0.885, 0.375, 0.3087], ["As", 0.6151, 0.625, 0.3087], ["As", 0.885, 0.875, 0.3087], ["Ga", 0.0, 0.0, 0.2646], ["In", 0.25, 0.25, 0.2646], ["Ga", 0.0, 0.5, 0.2646], ["In", 0.25, 0.75, 0.2646], ["Ga", 0.5, 0.0, 0.2646], ["In", 0.75, 0.25, 0.2646], ["Ga", 0.5, 0.5, 0.2646], ["In", 0.75, 0.75, 0.2646], ["As", 0.1151, 0.375, 0.2205], ["As", 0.385, 0.125, 0.2205], ["As", 0.1151, 0.875, 0.2205], ["As", 0.385, 0.625, 0.2205], ["As", 0.6151, 0.375, 0.2205], ["As", 0.885, 0.125, 0.2205], ["As", 0.6151, 0.875, 0.2205], ["As", 0.885, 0.625, 0.2205], ["Ga", 0.0, 0.25, 0.1764], ["In", 0.25, 0.0, 0.1764], ["Ga", 0.0, 0.75, 0.1764], ["In", 0.25, 0.5, 0.1764], ["Ga", 0.5, 0.25, 0.1764], ["In", 0.75, 0.0, 0.1764], ["Ga", 0.5, 0.75, 0.1764], ["In", 0.75, 0.5, 0.1764], ["As", 0.1151, 0.125, 0.1323], ["As", 0.385, 0.375, 0.1323], ["As", 0.1151, 0.625, 0.1323], ["As", 0.385, 0.875, 0.1323], ["As", 0.6151, 0.125, 0.1323], ["As", 0.885, 0.375, 0.1323], ["As", 0.6151, 0.625, 0.1323], ["As", 0.885, 0.875, 0.1323], ["Ga", 0.005, 0.9975, 0.0853], ["In", 0.2503, 0.2475, 0.0878], ["Ga", 0.0044, 0.5009, 0.0891], ["In", 0.2325, 0.7677, 0.0866], ["Ga", 0.496, 0.006, 0.0882], ["In", 0.7568, 0.2415, 0.0889], ["Ga", 0.4911, 0.5089, 0.0929], ["In", 0.7403, 0.7634, 0.0885], ["As", 0.1141, 0.3745, 0.0447], ["As", 0.39, 0.1333, 0.0412], ["As", 0.1065, 0.8801, 0.0349], ["As", 0.37, 0.6244, 0.0498], ["As", 0.6212, 0.391, 0.0566], ["As", 0.8684, 0.1035, 0.0414], ["As", 0.6067, 0.8872, 0.042], ["As", 0.8857, 0.6381, 0.0492], ["Ga", 0.9833, 0.2479, 0.0098], ["In", 0.2761, 0.9847, 0.9962], ["Ga", 0.9023, 0.7364, 0.9853], ["In", 0.2639, 0.4866, 0.0007], ["Ga", 0.5147, 0.2815, 0.0097], ["In", 0.7021, 0.019, 0.9842], ["Ga", 0.4868, 0.7448, 0.0077], ["In", 0.733, 0.5267, 0.0095], ["O", 0.1012, 0.1478, 0.4671], ["O", 0.4028, 0.6304, 0.9521], ["O", 0.7505, 0.1674, 0.8453], ["Ta", 0.7485, 0.2891, 0.9506], ["O", 0.3551, 0.9926, 0.7093], ["O", 0.0022, 0.862, 0.7422], ["O", 0.5608, 0.7872, 0.9236], ["O", 0.2314, 0.6124, 0.8068], ["Ta", 0.0444, 0.2578, 0.5146], ["O", 0.4113, 0.6322, 0.7292], ["Ta", 0.4708, 0.7384, 0.7725], ["O", 0.2038, 0.1156, 0.6488], ["O", 0.4406, 0.5452, 0.5943], ["O", 0.849, 0.779, 0.8106], ["Ta", 0.2761, 0.9629, 0.662], ["O", 0.4883, 0.4836, 0.5134], ["Al", 0.1648, 0.0905, 0.594], ["Ta", 0.9119, 0.7404, 0.7524], ["O", 0.7981, 0.7347, 0.8872], ["Al", 0.8584, 0.1343, 0.8818], ["O", 0.199, 0.4588, 0.6175], ["O", 0.2218, 0.3159, 0.9253], ["O", 0.33, 0.3716, 0.5609], ["Ta", 0.0554, 0.4046, 0.6086], ["O", 0.9216, 0.6418, 0.7089], ["O", 0.0675, 0.417, 0.7886], ["O", 0.2285, 0.7576, 0.9178], ["O", 0.3557, 0.3986, 0.4533], ["Ta", 0.7384, 0.3747, 0.7381], ["Ta", 0.8938, 0.9585, 0.6141], ["O", 0.7594, 0.6029, 0.6378], ["O", 0.9653, 0.5075, 0.6351], ["O", 0.5472, 0.154, 0.5634], ["O", 0.5544, 0.0241, 0.9449], ["O", 0.4217, 0.2926, 0.6169], ["Ta", 0.5228, 0.8148, 0.6715], ["Ta", 0.107, 0.6487, 0.9212], ["Ta", 0.9041, 0.6623, 0.8501], ["O", 0.8842, 0.853, 0.5709], ["Al", 0.3877, 0.0061, 0.7607], ["O", 0.0044, 0.0879, 0.7001], ["O", 0.0007, 0.1931, 0.8921], ["O", 0.3035, 0.127, 0.5689], ["Ta", 0.4437, 0.0628, 0.9111], ["O", 0.3873, 0.8437, 0.9764], ["Al", 0.0132, 0.943, 0.6981], ["O", 0.4513, 0.2326, 0.9036], ["O", 0.3903, 0.8817, 0.4567], ["O", 0.5972, 0.4234, 0.8504], ["O", 0.5526, 0.6695, 0.6562], ["O", 0.6129, 0.1834, 0.6434], ["O", 0.0202, 0.3847, 0.5543], ["O", 0.9011, 0.1916, 0.5066], ["O", 0.3833, 0.9228, 0.8936], ["O", 0.1904, 0.3253, 0.495], ["O", 0.1139, 0.5981, 0.4588], ["Al", 0.7145, 0.4753, 0.8767], ["O", 0.775, 0.3602, 0.9013], ["O", 0.4488, 0.0204, 0.6199], ["O", 0.1129, 0.0008, 0.9178], ["O", 0.1063, 0.2843, 0.7161], ["O", 0.5966, 0.6381, 0.9829], ["Ta", 0.3242, 0.5681, 0.8486], ["O", 0.0141, 0.7519, 0.9494], ["O", 0.3038, 0.0907, 0.9417], ["O", 0.3058, 0.1063, 0.7841], ["O", 0.4204, 0.4609, 0.9012], ["O", 0.5241, 0.0713, 0.8576], ["Ta", 0.5166, 0.2936, 0.6618], ["O", 0.8029, 0.5434, 0.8424], ["O", 0.6657, 0.2942, 0.5002], ["O", 0.4385, 0.7133, 0.5264], ["Ta", 0.389, 0.7803, 0.9202], ["Al", 0.8693, 0.5606, 0.6693], ["O", 0.0256, 0.0312, 0.6071], ["O", 0.9109, 0.8901, 0.6632], ["O", 0.5378, 0.8132, 0.7274], ["Al", 0.3592, 0.8256, 0.5026], ["O", 0.8098, 0.6162, 0.9602], ["Ta", 0.704, 0.7201, 0.9326], ["Ta", 0.0473, 0.9311, 0.8728], ["O", 0.2298, 0.7632, 0.4939], ["O", 0.2111, 0.5429, 0.8844], ["O", 0.9944, 0.6367, 0.7919], ["Ta", 0.5736, 0.8111, 0.5432], ["Ta", 0.6205, 0.5658, 0.6171], ["Al", 0.118, 0.5551, 0.7794], ["O", 0.6353, 0.5699, 0.9085], ["O", 0.141, 0.9866, 0.834], ["O", 0.594, 0.4353, 0.6504], ["O", 0.6424, 0.4153, 0.9628], ["O", 0.1929, 0.5259, 0.7335], ["O", 0.7025, 0.5487, 0.4803], ["Al", 0.1653, 0.6314, 0.5067], ["O", 0.7887, 0.1397, 0.9299], ["Ta", 0.5209, 0.4298, 0.8038], ["Ta", 0.3419, 0.4944, 0.7202], ["O", 0.7744, 0.061, 0.613], ["Ta", 0.6067, 0.0514, 0.6082], ["O", 0.674, 0.4759, 0.5689], ["O", 0.4594, 0.5828, 0.803], ["Al", 0.3261, 0.3864, 0.507], ["Ta", 0.3336, 0.3199, 0.8863], ["Ta", 0.961, 0.8054, 0.5235], ["Ta", 0.1335, 0.1664, 0.921], ["Al", 0.2, 0.1161, 0.8179], ["O", 0.4231, 0.3863, 0.7529], ["Al", 0.4948, 0.2256, 0.7473], ["O", 0.6247, 0.282, 0.718], ["O", 0.5633, 0.2657, 0.795], ["O", 0.7668, 0.7974, 0.7431], ["O", 0.8632, 0.7334, 0.492], ["O", 0.3833, 0.864, 0.7823], ["Ta", 0.5098, 0.5127, 0.9457], ["O", 0.0969, 0.1703, 0.5556], ["Al", 0.4015, 0.2377, 0.5646], ["O", 0.6364, 0.9416, 0.5666], ["Ta", 0.6235, 0.1097, 0.8179], ["O", 0.4289, 0.4037, 0.9814], ["Ta", 0.0258, 0.2867, 0.7633], ["O", 0.3697, 0.4464, 0.6686], ["O", 0.8672, 0.3312, 0.9834], ["O", 0.6165, 0.6973, 0.578], ["O", 0.0375, 0.7742, 0.8664], ["O", 0.776, 0.8366, 0.9669], ["Al", 0.3452, 0.4326, 0.6107], ["O", 0.8596, 0.2937, 0.7615], ["O", 0.9056, 0.9959, 0.8691], ["O", 0.04, 0.2702, 0.6362], ["O", 0.0096, 0.9271, 0.4926], ["O", 0.6947, 0.9782, 0.8025], ["O", 0.4007, 0.6919, 0.8703], ["O", 0.0612, 0.6906, 0.5381], ["O", 0.0766, 0.1795, 0.7975], ["O", 0.1465, 0.5567, 0.9628], ["O", 0.9896, 0.5786, 0.8884], ["O", 0.4285, 0.2557, 0.5112], ["O", 0.5211, 0.0829, 0.7649], ["Al", 0.4056, 0.5775, 0.5442], ["O", 0.6443, 0.7951, 0.4963], ["O", 0.621, 0.9175, 0.6483], ["O", 0.1483, 0.8989, 0.6808], ["Al", 0.0897, 0.1843, 0.6759], ["O", 0.8064, 0.4471, 0.6975], ["O", 0.3749, 0.828, 0.6534], ["Al", 0.5573, 0.1806, 0.5089], ["O", 0.6518, 0.4737, 0.7697], ["O", 0.4224, 0.9128, 0.5403], ["Ta", 0.6411, 0.4494, 0.5155], ["O", 0.4269, 0.2235, 0.7005], ["O", 0.5739, 0.0693, 0.4771], ["O", 0.6363, 0.2041, 0.9837], ["O", 0.0792, 0.1827, 0.9718], ["Al", 0.7209, 0.8377, 0.7913], ["O", 0.2758, 0.543, 0.5214], ["O", 0.5989, 0.76, 0.8025], ["O", 0.9502, 0.3841, 0.471], ["O", 0.2423, 0.193, 0.863], ["O", 0.2375, 0.9487, 0.6011], ["Al", 0.3628, 0.9949, 0.578], ["O", 0.3615, 0.4011, 0.8332]]}, "structure_after_r2scan": {"lattice_angstrom": [[11.782, 0.0, 0.0], [0.0, 11.782, 0.0], [0.0, 0.0, 33.399]], "sites_fractional": [["Ga", 0.0302, 0.0151, 0.4484], ["In", 0.2432, 0.2443, 0.4383], ["Ga", 0.0213, 0.4835, 0.4389], ["In", 0.2353, 0.738, 0.431], ["Ga", 0.5062, 0.9795, 0.4392], ["In", 0.8258, 0.2592, 0.4593], ["Ga", 0.4697, 0.4563, 0.4255], ["In", 0.7523, 0.7055, 0.4536], ["As", 0.1199, 0.3654, 0.3905], ["As", 0.3906, 0.1201, 0.3989], ["As", 0.108, 0.8807, 0.396], ["As", 0.3917, 0.6257, 0.3944], ["As", 0.6315, 0.3524, 0.4016], ["As", 0.889, 0.1197, 0.402], ["As", 0.6319, 0.8536, 0.4], ["As", 0.8893, 0.614, 0.4002], ["Ga", 0.9957, 0.2436, 0.3524], ["In", 0.2531, 0.0028, 0.3534], ["Ga", 0.9935, 0.7475, 0.3536], ["In", 0.2511, 0.5002, 0.3512], ["Ga", 0.5016, 0.2471, 0.3541], ["In", 0.7481, 0.9967, 0.3559], ["Ga", 0.5088, 0.7554, 0.3522], ["In", 0.7456, 0.4958, 0.355], ["As", 0.1151, 0.125, 0.3087], ["As", 0.385, 0.375, 0.3087], ["As", 0.1151, 0.625, 0.3087], ["As", 0.385, 0.875, 0.3087], ["As", 0.6151, 0.125, 0.3087], ["As", 0.885, 0.375, 0.3087], ["As", 0.6151, 0.625, 0.3087], ["As", 0.885, 0.875, 0.3087], ["Ga", 0.0, 0.0, 0.2646], ["In", 0.25, 0.25, 0.2646], ["Ga", 0.0, 0.5, 0.2646], ["In", 0.25, 0.75, 0.2646], ["Ga", 0.5, 0.0, 0.2646], ["In", 0.75, 0.25, 0.2646], ["Ga", 0.5, 0.5, 0.2646], ["In", 0.75, 0.75, 0.2646], ["As", 0.1151, 0.375, 0.2205], ["As", 0.385, 0.125, 0.2205], ["As", 0.1151, 0.875, 0.2205], ["As", 0.385, 0.625, 0.2205], ["As", 0.6151, 0.375, 0.2205], ["As", 0.885, 0.125, 0.2205], ["As", 0.6151, 0.875, 0.2205], ["As", 0.885, 0.625, 0.2205], ["Ga", 0.0, 0.25, 0.1764], ["In", 0.25, 0.0, 0.1764], ["Ga", 0.0, 0.75, 0.1764], ["In", 0.25, 0.5, 0.1764], ["Ga", 0.5, 0.25, 0.1764], ["In", 0.75, 0.0, 0.1764], ["Ga", 0.5, 0.75, 0.1764], ["In", 0.75, 0.5, 0.1764], ["As", 0.1151, 0.125, 0.1323], ["As", 0.385, 0.375, 0.1323], ["As", 0.1151, 0.625, 0.1323], ["As", 0.385, 0.875, 0.1323], ["As", 0.6151, 0.125, 0.1323], ["As", 0.885, 0.375, 0.1323], ["As", 0.6151, 0.625, 0.1323], ["As", 0.885, 0.875, 0.1323], ["Ga", 0.0058, 0.9956, 0.0851], ["In", 0.2505, 0.2465, 0.0872], ["Ga", 0.002, 0.5048, 0.0885], ["In", 0.2362, 0.7642, 0.0869], ["Ga", 0.4958, 0.0056, 0.0865], ["In", 0.7556, 0.2416, 0.0885], ["Ga", 0.494, 0.506, 0.0917], ["In", 0.7441, 0.7602, 0.0865], ["As", 0.1118, 0.3779, 0.0449], ["As", 0.3845, 0.1283, 0.0386], ["As", 0.106, 0.8717, 0.0355], ["As", 0.3736, 0.6234, 0.0478], ["As", 0.6195, 0.3881, 0.0532], ["As", 0.8656, 0.0995, 0.0413], ["As", 0.6065, 0.883, 0.0393], ["As", 0.8877, 0.6409, 0.0429], ["Ga", 0.9765, 0.2508, 0.0125], ["In", 0.2714, 0.9709, 0.9937], ["Ga", 0.8959, 0.7308, 0.9758], ["In", 0.2588, 0.4914, 0.9999], ["Ga", 0.5088, 0.2764, 0.0072], ["In", 0.6985, 0.0145, 0.9814], ["Ga", 0.486, 0.7417, 0.0032], ["In", 0.7318, 0.5218, 0.0052], ["O", 0.1086, 0.1394, 0.4667], ["O", 0.3918, 0.6199, 0.945], ["O", 0.7682, 0.1239, 0.8476], ["Ta", 0.7442, 0.2797, 0.9497], ["O", 0.4029, 0.9553, 0.7013], ["O", 0.012, 0.8734, 0.7476], ["O", 0.551, 0.7736, 0.9157], ["O", 0.2391, 0.5757, 0.8019], ["Ta", 0.0548, 0.2423, 0.515], ["O", 0.4127, 0.563, 0.73], ["Ta", 0.4821, 0.6944, 0.7606], ["O", 0.2435, 0.1077, 0.6513], ["O", 0.4516, 0.5377, 0.5937], ["O", 0.8487, 0.7587, 0.8053], ["Ta", 0.2849, 0.9433, 0.6606], ["O", 0.5043, 0.4745, 0.5152], ["Al", 0.1842, 0.0917, 0.5958], ["Ta", 0.9277, 0.7411, 0.7497], ["O", 0.7903, 0.7181, 0.8809], ["Al", 0.8659, 0.0962, 0.8879], ["O", 0.2119, 0.4887, 0.6115], ["O", 0.2158, 0.2857, 0.9106], ["O", 0.3258, 0.3558, 0.5629], ["Ta", 0.0784, 0.41, 0.6095], ["O", 0.941, 0.6513, 0.7036], ["O", 0.0783, 0.3908, 0.7827], ["O", 0.2122, 0.764, 0.91], ["O", 0.3621, 0.3903, 0.4549], ["Ta", 0.7628, 0.3545, 0.739], ["Ta", 0.922, 0.9741, 0.6198], ["O", 0.7629, 0.5995, 0.6403], ["O", 0.9711, 0.4958, 0.6357], ["O", 0.5544, 0.1325, 0.5635], ["O", 0.5498, 0.0095, 0.9423], ["O", 0.451, 0.2956, 0.6134], ["Ta", 0.5173, 0.836, 0.6634], ["Ta", 0.1019, 0.633, 0.9143], ["Ta", 0.8986, 0.646, 0.8469], ["O", 0.9382, 0.8583, 0.581], ["Al", 0.3967, 0.97, 0.7558], ["O", 0.0574, 0.1202, 0.7125], ["O", 0.0016, 0.1633, 0.8963], ["O", 0.3237, 0.1179, 0.5737], ["Ta", 0.4437, 0.0538, 0.9078], ["O", 0.3811, 0.831, 0.9709], ["Al", 0.0332, 0.9687, 0.7082], ["O", 0.463, 0.2232, 0.9058], ["O", 0.3946, 0.8785, 0.4556], ["O", 0.5973, 0.3858, 0.848], ["O", 0.5657, 0.7154, 0.6326], ["O", 0.6375, 0.1844, 0.6368], ["O", 0.0371, 0.3643, 0.558], ["O", 0.9103, 0.1806, 0.5073], ["O", 0.3812, 0.9143, 0.8888], ["O", 0.1957, 0.3163, 0.4949], ["O", 0.1249, 0.5895, 0.4586], ["Al", 0.7104, 0.4538, 0.8733], ["O", 0.7726, 0.3422, 0.8995], ["O", 0.4678, 0.9774, 0.6201], ["O", 0.1121, 0.9823, 0.9349], ["O", 0.1934, 0.2848, 0.7224], ["O", 0.5889, 0.6317, 0.976], ["Ta", 0.3302, 0.5463, 0.8461], ["O", 0.0077, 0.7587, 0.9386], ["O", 0.304, 0.0824, 0.939], ["O", 0.2763, 0.0237, 0.7764], ["O", 0.4115, 0.448, 0.8958], ["O", 0.5343, 0.0632, 0.8561], ["Ta", 0.5435, 0.291, 0.6588], ["O", 0.8023, 0.5213, 0.8395], ["O", 0.6755, 0.2875, 0.5028], ["O", 0.4483, 0.7046, 0.5253], ["Ta", 0.3793, 0.7711, 0.9144], ["Al", 0.8782, 0.5567, 0.6698], ["O", 0.0464, 0.0614, 0.6182], ["O", 0.9237, 0.9375, 0.6734], ["O", 0.5393, 0.7564, 0.7119], ["Al", 0.3714, 0.8185, 0.5014], ["O", 0.8046, 0.6072, 0.9541], ["Ta", 0.693, 0.7076, 0.9267], ["Ta", 0.0595, 0.8893, 0.8899], ["O", 0.2417, 0.7542, 0.4943], ["O", 0.2064, 0.5442, 0.8801], ["O", 0.9988, 0.62, 0.7867], ["Ta", 0.5866, 0.7955, 0.5414], ["Ta", 0.6286, 0.5669, 0.6147], ["Al", 0.1184, 0.5337, 0.7749], ["O", 0.6281, 0.553, 0.9024], ["O", 0.1432, 0.9717, 0.8527], ["O", 0.5922, 0.4476, 0.6533], ["O", 0.6362, 0.4061, 0.9592], ["O", 0.1872, 0.5132, 0.7277], ["O", 0.7213, 0.541, 0.4845], ["Al", 0.1772, 0.6217, 0.5061], ["O", 0.7866, 0.1224, 0.9332], ["Ta", 0.5334, 0.4081, 0.7992], ["Ta", 0.3218, 0.4357, 0.7196], ["O", 0.7951, 0.0592, 0.6063], ["Ta", 0.631, 0.0392, 0.6077], ["O", 0.6846, 0.4547, 0.5747], ["O", 0.474, 0.5571, 0.8034], ["Al", 0.3296, 0.3764, 0.5084], ["Ta", 0.3442, 0.2884, 0.8783], ["Ta", 0.9768, 0.8024, 0.5282], ["Ta", 0.131, 0.1458, 0.9276], ["Al", 0.2115, 0.0667, 0.8193], ["O", 0.4357, 0.3404, 0.7547], ["Al", 0.5188, 0.2058, 0.7431], ["O", 0.6521, 0.2708, 0.7125], ["O", 0.6106, 0.2397, 0.7878], ["O", 0.785, 0.7973, 0.7368], ["O", 0.8558, 0.743, 0.5039], ["O", 0.4008, 0.8221, 0.7712], ["Ta", 0.5005, 0.5016, 0.9408], ["O", 0.1134, 0.1473, 0.5535], ["Al", 0.4151, 0.2311, 0.5656], ["O", 0.6541, 0.9166, 0.5704], ["Ta", 0.6388, 0.0915, 0.8172], ["O", 0.4219, 0.4003, 0.9783], ["Ta", 0.0606, 0.2505, 0.7595], ["O", 0.3553, 0.4153, 0.6666], ["O", 0.8607, 0.3276, 0.9827], ["O", 0.6434, 0.6627, 0.5635], ["O", 0.0349, 0.7477, 0.8614], ["O", 0.7661, 0.8251, 0.9591], ["Al", 0.3525, 0.4291, 0.6098], ["O", 0.8926, 0.268, 0.7552], ["O", 0.9183, 0.9551, 0.8849], ["O", 0.1043, 0.2838, 0.6418], ["O", 0.0213, 0.9155, 0.4931], ["O", 0.6889, 0.9542, 0.7974], ["O", 0.3915, 0.6817, 0.8646], ["O", 0.0705, 0.6781, 0.5371], ["O", 0.1005, 0.1592, 0.8004], ["O", 0.1396, 0.5579, 0.96], ["O", 0.9769, 0.5598, 0.8885], ["O", 0.4395, 0.2509, 0.5133], ["O", 0.5093, 0.0688, 0.7652], ["Al", 0.4181, 0.5696, 0.5432], ["O", 0.6408, 0.8021, 0.4918], ["O", 0.6417, 0.9407, 0.6552], ["O", 0.1566, 0.9085, 0.6871], ["Al", 0.1561, 0.1966, 0.6803], ["O", 0.824, 0.4464, 0.7019], ["O", 0.3611, 0.8038, 0.6487], ["Al", 0.5666, 0.1731, 0.5093], ["O", 0.6673, 0.4524, 0.769], ["O", 0.4341, 0.9026, 0.5399], ["Ta", 0.6571, 0.4427, 0.5194], ["O", 0.4553, 0.2078, 0.6947], ["O", 0.5802, 0.0655, 0.4761], ["O", 0.6285, 0.1963, 0.9815], ["O", 0.0843, 0.1904, 0.9763], ["Al", 0.7236, 0.8174, 0.7841], ["O", 0.2883, 0.532, 0.5211], ["O", 0.6135, 0.7213, 0.7883], ["O", 0.9592, 0.3754, 0.4731], ["O", 0.3016, 0.1531, 0.8514], ["O", 0.2433, 0.9439, 0.6014], ["Al", 0.3765, 0.981, 0.5784], ["O", 0.3666, 0.3793, 0.8288]]}, "definitions": "The barrier for holes is the channel's valence edge less the insulator's, and that for electrons is the insulator's conduction edge less the channel's. By our own rule, the glass's valence edge passes over one filled level for every 20 anions, which in oxides usually puts it 0.2 to 0.7 eV under the highest, and with nitrogen can put it further. Its conduction edge passes over up to as many empty levels that are spread over fewer than ten atoms.", "run_times": ["r²SCAN and HSE06 on the channel's crystal in our DFT code (8 atoms): 279 s on 16 vCPUs (AMD EPYC).", "melt, quench and vibrations of the glass with PET-MAD, 6 runs (105 atoms): 1,544 to 1,998 s each on 4 vCPUs (AMD EPYC, Intel Xeon).", "r²SCAN relaxation of the glass in our DFT code, 6 runs (105 atoms): 143 to 488 s each on 16 vCPUs (AMD EPYC).", "levels of the glass in our DFT code, once with HSE06 and twice with dielectric-dependent PBE0, 6 runs (105 atoms): 181 to 343 s each on 16 vCPUs (AMD EPYC).", "melt and quench of the insulator on the channel with PET-MAD, 10 runs (249 atoms): 1,349 to 2,766 s each on 16 vCPUs (AMD EPYC).", "r²SCAN relaxation of the stack in our DFT code, 10 runs (249 atoms): 269 to 1,065 s each on 16 vCPUs (AMD EPYC, Intel Xeon)."]}